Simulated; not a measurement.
{"formula": "Ca3AuGa3", "space_group": "C2/m", "property": "relaxed structure and formation energy", "method": {"name": "r²SCAN", "program": "dft", "known_error": "On alloys and other crystals with few anions or none in our tests, it missed measured formation enthalpies by 0.05 eV per atom and volumes by 1.5% on average. Its competing phases and elements may have used any of our builds. Put on one zero, their energies agreed within 0.13 meV per atom in nine of ten, but about one magnetic run in fifty ended in another state."}, "notes": ["A learned potential took the relaxation's first steps, and DFT finished it. No distortion of lower symmetry was looked for, except any that an order of spins or orbitals brings, so the crystal may be unstable against one.", "The values with spin–orbit coupling rest on a further run, with no atom moved. All the others leave it out.", "The hull is built from a list of measured and predicted phases of these elements, in the same method. Most of those were relaxed by a learned potential and then loosely by DFT, which in a few left the potential's cell as it was.", "In our tests the cohesive energies of 22 transition metals missed by 0.4 eV per atom on average, and a compound carries its elements' errors in proportion.", "The states at the Fermi level are averaged over about 0.1 eV.", "A label such as Ca1 counts that element's sites, in the structure's order.", "The formation energy is relative to fcc Ca, fcc Au and α-Ga.", "Our list of phases has no other structure of this formula, so none was compared."], "values": {"formation_energy_eV_per_atom": -0.618, "energy_above_hull_meV_per_atom": 38, "cohesive_energy_eV_per_atom": 3.22, "band_gap_eV": 0.0, "states_at_fermi_level_per_eV_per_atom": 0.67, "unenhanced_sommerfeld_coefficient_mJ_per_K2_per_mol_of_atoms": 1.57, "density_g_per_cm3": 5.18, "volume_Å3_per_atom": 24.12, "magnetic_order": "none", "formation_energy_with_spin_orbit_eV_per_atom": -0.627, "band_gap_with_spin_orbit_eV": 0.0, "states_at_fermi_level_with_spin_orbit_per_eV_per_atom": 0.67, "dimensions_of_bonding": 3, "is_polar": false, "nearest_neighbours_Å": {"Ga–Ga": 2.55, "Au–Ga": 2.6, "Ca–Ga": 3.14}, "neighbours": {"Ca1": "7 Ga at 3.14 to 3.37 Å, 4 Au (1 at 3.17, 2 at 3.20 and 1 at 3.33 Å) and 4 Ca (1 at 3.72, 1 at 3.77 and 2 at 3.88 Å)", "Ca2": "7 Ga at 3.18 to 3.22 Å and 6 Ca at 3.73 to 3.90 Å", "Ca3": "6 Ga at 3.17 to 3.20 Å, 2 Au at 3.27 Å and 6 Ca at 3.72 to 3.90 Å", "Au": "4 Ga (2 at 2.60, 1 at 2.65 and 1 at 2.84 Å) and 6 Ca at 3.17 to 3.33 Å", "Ga1": "3 Au (2 at 2.60 and 1 at 2.84 Å), 1 Ga at 2.77 Å and 6 Ca at 3.14 to 3.37 Å", "Ga2": "2 Ga at 2.55 and 2.56 Å (113° apart) and 7 Ca (2 at 3.18, 3 at 3.19 and 2 at 3.20 Å)", "Ga3": "1 Ga at 2.56 Å, 1 Au at 2.65 Å (Ga–Ga–Au 113°) and 7 Ca (4 at 3.18, 1 at 3.20 and 2 at 3.22 Å)"}, "shortest_distances_of_other_pairs_Å": {"Au–Au": 3.87}, "lowest_mixture_of_other_formulas": [{"formula": "Ca3Ga5", "space_group": "Cmcm", "share_of_atoms": 0.686, "formation_energy_eV_per_atom": -0.588, "structure_is_from": "the Materials Project"}, {"formula": "Ca5Au4", "space_group": "P2_1/c", "share_of_atoms": 0.257, "formation_energy_eV_per_atom": -0.795, "structure_is_from": "the Materials Project"}, {"formula": "CaAu", "space_group": "P2_1/m", "share_of_atoms": 0.057, "formation_energy_eV_per_atom": -0.853, "structure_is_by_analogy": true}], "energy_above_that_mixture_meV_per_atom": 38}, "structure": {"cell": {"a": 10.873, "b": 4.506, "c": 14.684, "beta": 110.17}, "sites": [["Ca", "4i", 0.035, 0, 0.3828], ["Ca", "4i", 0.1074, 0, 0.9241], ["Ca", "4i", 0.2467, 0, 0.2303], ["Au", "4i", 0.2513, 0, 0.6075], ["Ga", "4i", 0.3646, 0, 0.4599], ["Ga", "4i", 0.3998, 0, 0.9227], ["Ga", "4i", 0.4586, 0, 0.7685]], "relaxed_in": "r²SCAN", "before_relaxation": {"source": "a calculated one from the Alexandria database", "space_group": "C2/m", "cell": {"a": 10.989, "b": 4.496, "c": 14.861, "beta": 110.06}, "sites": [["Ca", "4i", 0.0322, 0, 0.3813], ["Ca", "4i", 0.1091, 0, 0.9242], ["Ca", "4i", 0.2455, 0, 0.2302], ["Au", "4i", 0.2541, 0, 0.6089], ["Ga", "4i", 0.3656, 0, 0.4607], ["Ga", "4i", 0.3981, 0, 0.9224], ["Ga", "4i", 0.4637, 0, 0.7697]]}}, "notes_on_the_results": {"notes": ["No lower state came from starting with parallel or opposed spins."]}, "run_times": {"relaxation_and_ground_state": ["The learned potential PET-MAD, first guess at the structure, which DFT may not use (14 atoms): 13 s on 4 vCPUs (AMD EPYC).", "r²SCAN single point, 3 runs (14 atoms): from 31 s (120 k-points, light settings) to 65 s (36 k-points, spin-polarised) on 4 vCPUs (Intel Xeon), summing to 2.2 min.", "r²SCAN single point, 9 runs: from 9 s to 58 s (both of those: 14 atoms, 120 k-points, spin-polarised, light settings) on 16 vCPUs, summing to 3.4 min.", "r²SCAN relaxation (14 atoms, 144 k-points, 6 steps): 19 s on 16 vCPUs (AMD EPYC).", "r²SCAN single point with band energies (14 atoms, 144 k-points, bands at 232 k-points): 49 s on 16 vCPUs (Intel Xeon).", "r²SCAN single point with density of states (14 atoms, 98 k-points, 784-point k-mesh for the density of states): 11 s on 16 vCPUs (AMD EPYC).", "r²SCAN+SOC single point with density of states (14 atoms, 98 k-points, 784-point k-mesh for the density of states): 87 s on 16 vCPUs (AMD EPYC).", "Together these used 1.8 vCPU-hours."]}}